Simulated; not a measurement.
{"formula": "SrScPt2", "space_group": "R-3m", "property": "optical response and colour of a metal", "method": {"name": "r²SCAN", "program": "dft", "known_error": "In our tests on 21 metals, its reflectance near 633 nm missed the measured one by 4 percentage points in the median, but by 19 to 28 in copper, TiN and AuAl₂, and in an earlier test by 38 in VN."}, "notes": ["The spectrum is that of independent particles, without local fields or spin–orbit coupling. The free electrons' damping isn't calculated, but taken as 0.1 eV. The transitions between bands are smeared by 0.1 eV, and their lifetimes, which would smooth peaks and dips, are left out.", "A reflectance is a flat surface's at normal incidence, and the colour is that of its mirror reflection in daylight. They and ε are means over polarisations. The film is free-standing and has that mean ε, and the sunlight is AM1.5G. The sphere is far smaller than the wavelength, and a value for a range is a mean over photon energy. The dip is the lowest clear local minimum from 390 to 750 nm, and its place is only rough.", "The lowest plasmon is taken as the first energy at which ε₁ rises through zero with an ε₂ under 2, or under 5 if that zero is sharp. The strongest peak of energy loss can lie far higher. Over 8 eV ε₁ often grazes zero, so the plasmon can be many eV wide, and another zero could have counted. Its energy hasn't been tested against measurement."], "structure": {"cell": {"a": 4.505, "c": 16.195}, "sites": [["Sr", "3a", 0, 0, 0], ["Sc", "3b", 0, 0, 0.5], ["Pt", "6c", 0, 0, 0.2093]], "relaxed_in": "r²SCAN", "starting_structure": "a calculated one from the Alexandria database"}, "values": {"unscreened_plasma_energy_of_free_electrons_eV": 3.62, "least_unscreened_plasma_energy_over_polarisations_eV": 3.51, "polarisation_of_plasmon_and_onset": "none, as they are those of the mean ε", "lowest_plasmon_eV": 9.33, "interband_onset_eV": null, "reflectance_percent": {"450 nm": 50, "550 nm": 53, "633 nm": 49, "650 nm": 49}, "permittivity_at_633_nm": {"ε1": 3.5, "ε2": 20}, "dip_in_reflectance": {"wavelength_nm": 630, "reflectance_percent": 49}, "interband_ε2": {"0.5 eV": 31, "0.75 eV": 27, "1 eV": 24, "1.25 eV": 17, "1.5 eV": 23, "2 eV": 20, "3 eV": 11, "5 eV": 7.1}, "colour_CIELAB": {"L*": 77, "a*": -3, "b*": 2, "C*": 4}, "sunlight_absorbed_by_an_opaque_piece_percent": 47, "daylight_through_a_10_nm_film_percent": 23, "width_of_hyperbolic_range_eV": 0.0, "absorption_of_a_small_sphere_in_water_um2_per_um3": {"400 to 700 nm": 17, "700 to 1350 nm": 6.3}, "mean_interband_ε2_from_800_to_2500_nm": 24}, "ground_state": {"method": "r²SCAN", "program": "dft", "energy_above_hull_meV_per_atom": 106, "magnetic_order": "none"}, "notes_on_the_results": {"notes": ["The free electrons' plasma energy is 3.62 eV (3.5 across c and 3.8 along c). The mean ε₁ first rises through zero at 1.10 eV, but with an ε₂ of 20 that is too damped to count as a plasmon. The lowest zero that is sharp, or has little loss, is the plasmon at 9.33 eV.", "Up to 8 eV, the mean ε₂ of the transitions between bands has local peaks of 31 at 0.5 eV, 24 at 1.6 eV and 8.2 at 5.2 eV. It is already over 1 at 0.3 eV, the lowest energy that is looked at, so no onset is given. A clear window, in which it stays under 1 just above the plasmon, is looked for only where the plasmon lies under 5 eV.", "At 633 nm, by axis, ε is 4.7 + 25i across c and 1.1 + 8.4i along c. Depending on the polarisation, it reflects 55% across c and 37% along c, a contrast of 18 points.", "Between 0.5 and 5 eV, a small sphere of it in water absorbs with its most prominent peak at 3.88 eV, where its cross-section for each volume is 57 μm² per μm³ and ε is −1.8 + 6.1i for the polarisation that absorbs most. The sphere's plasmon needs ε₁ near −3.5 and a small ε₂.", "From 2.10 eV to 4.49 eV, ε₁ is negative for one polarisation and positive for another, and that is the widest of several such stretches. But to count as hyperbolic it has to be larger in size than ε₂ in both, and no such range is 0.05 eV wide. Within that stretch it comes nearest at 2.30 eV, where ε is −6.4 + 23i across c and 2.7 + 9.7i along c."]}, "run_times": {"this_property": ["r²SCAN single point with independent-particle optics (4 atoms, 675 k-points, 77 bands, k·p interpolation between the k-points): 66 s on 4 vCPUs (Intel Xeon)."]}}